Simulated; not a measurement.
{"material": "amorphous Mg₀.₇Hf₀.₃O₁.₃ on GaN", "family": "amorphous insulators on GaN and silicon carbide", "design": {"channel": "GaN", "host": "Mg", "guest": "Hf", "share": 0.3, "nitrogen": 0}, "what": "one cell of amorphous Mg₀.₇Hf₀.₃O₁.₃", "formula": "Hf15Mg35O65", "method": "Quenched from the melt with the learned potential PET-MAD, which also gave the vibrations, and relaxed with its cell in r²SCAN (our DFT code). The gap with vibrations is from one snapshot, so its difference from the gap at rest is noisy. A gap is at Γ. It passes over one filled level for every 20 anions, and up to as many empty ones that are spread over fewer than ten atoms. The optical permittivity is from r²SCAN in VASP.", "check_against_measurements": {"summary": "Barriers for holes were compared with 18 photoemission values from three groups, mostly of simple oxides on GaN. A change of insulator within one group's values was 0.63 eV off, against 1.03 eV for predicting no change, but among the metal oxides alone it was hardly better than predicting no change. Barriers for electrons failed the same check (1.6 eV off, no better than no change), and oxynitrides, the interface's own dipole and the other properties are unchecked.", "properties": {"barrier for holes": {"bar": "missed, with an error in a change of 0.63 eV, where 0.5 was allowed and predicting no change gives 1.03", "least_change_taken_as_resolved": "0.65 eV"}}, "failed": {"barrier for electrons": "an error in a change of 1.63 eV, against a bar of 0.50 and 1.60 for predicting no change"}}, "known_limit": "Against 12 measured cases on GaN and SiC, ten of this method's conduction edges were within about 0.8 eV, as often high as low. MgO's was about 3 eV too low, and that of an oxide of Al and Ti 1.5 eV too high. So a change in the barrier for electrons between insulators was no better than predicting none.", "caveats": ["By our own rule, a cell is partly crystallised if its cations' strongest Bragg peak is over half a perfect crystal's. Glassy ones have 0.15 to 0.4 of it, and some lie between.", "The hybrid's gaps of these glasses can miss those of real films by about 2 eV either way. Silica's is 9.9 eV against a measured 8.9 (Afanas'ev and Stesmans, 2000), and MgO's barriers on GaN are 2.3 eV for holes and 0.1 for electrons, against a measured 1.2 and 2.8 (Supardan and colleagues, 2019)."], "quench_ps": 14.4, "partly_crystallised": false, "density_g_cm3": 5.468, "optical_permittivity_zz": 3.293, "gap_ev": {"r2scan": 4.04, "hse06": 5.025, "dielectric_dependent_pbe0": 6.263, "dielectric_dependent_pbe0_with_vibrations": 5.933}, "cations": {"Hf": {"anions_around": 6.2, "median_bond_angstrom": 2.107}, "Mg": {"anions_around": 4.857, "median_bond_angstrom": 2.033}}, "largest_force_left_ev_angstrom": 0.044, "structure_from_learned_potential": {"lattice_angstrom": [[11.151, 0.0, 0.0], [0.0, 11.151, 0.0], [0.0, 0.0, 11.151]], "sites_fractional": [["Hf", 0.8069, 0.2465, 0.1342], ["O", 0.7639, 0.6124, 0.0093], ["O", 0.0075, 0.5638, 0.2661], ["O", 0.4052, 0.0467, 0.7563], ["O", 0.5069, 0.5249, 0.2749], ["O", 0.6803, 0.3814, 0.1789], ["Hf", 0.9298, 0.6497, 0.104], ["Hf", 0.6373, 0.5499, 0.1318], ["O", 0.6179, 0.8879, 0.6609], ["Mg", 0.8316, 0.7962, 0.4636], ["O", 0.6986, 0.8798, 0.9132], ["O", 0.7795, 0.6103, 0.239], ["Mg", 0.3331, 0.6672, 0.4623], ["Mg", 0.1847, 0.7594, 0.6398], ["Mg", 0.6683, 0.0722, 0.3075], ["O", 0.6238, 0.1623, 0.1483], ["O", 0.5085, 0.0038, 0.3167], ["Mg", 0.705, 0.7887, 0.0614], ["Mg", 0.5512, 0.9595, 0.81], ["O", 0.5113, 0.302, 0.6261], ["Mg", 0.4452, 0.5833, 0.9049], ["Hf", 0.3374, 0.4108, 0.2889], ["O", 0.823, 0.7526, 0.7355], ["O", 0.3572, 0.8527, 0.1853], ["Hf", 0.5406, 0.4769, 0.6404], ["Mg", 0.1967, 0.5807, 0.1146], ["O", 0.8768, 0.8238, 0.0667], ["O", 0.8658, 0.1868, 0.6051], ["O", 0.0523, 0.1108, 0.4622], ["O", 0.2711, 0.5911, 0.2978], ["O", 0.3467, 0.6406, 0.0431], ["O", 0.9803, 0.2059, 0.8194], ["Mg", 0.6564, 0.025, 0.0394], ["O", 0.8353, 0.0811, 0.0193], ["Mg", 0.3385, 0.0592, 0.9146], ["Mg", 0.832, 0.5984, 0.6639], ["O", 0.488, 0.6098, 0.5361], ["O", 0.7052, 0.9265, 0.1851], ["O", 0.8595, 0.0074, 0.7605], ["Mg", 0.129, 0.7934, 0.9372], ["Hf", 0.2884, 0.3144, 0.0097], ["O", 0.1683, 0.1381, 0.6854], ["Mg", 0.9137, 0.2178, 0.4227], ["O", 0.1067, 0.4167, 0.6943], ["O", 0.4959, 0.75, 0.8667], ["O", 0.4471, 0.7677, 0.3707], ["Mg", 0.7361, 0.4723, 0.8888], ["Hf", 0.3483, 0.9322, 0.3736], ["O", 0.2074, 0.4235, 0.8943], ["O", 0.9432, 0.8381, 0.3235], ["Hf", 0.8914, 0.9533, 0.1976], ["Mg", 0.5829, 0.8449, 0.2821], ["Mg", 0.1006, 0.7145, 0.3019], ["Mg", 0.6511, 0.745, 0.7784], ["O", 0.3409, 0.0774, 0.4904], ["Hf", 0.0471, 0.5336, 0.8568], ["O", 0.7415, 0.3018, 0.959], ["O", 0.2086, 0.4055, 0.1539], ["Mg", 0.2513, 0.5249, 0.7123], ["Mg", 0.1212, 0.449, 0.5137], ["Hf", 0.0074, 0.0663, 0.6541], ["O", 0.2186, 0.3466, 0.4042], ["Mg", 0.6042, 0.3735, 0.3353], ["O", 0.954, 0.3931, 0.4971], ["O", 0.8731, 0.9536, 0.5318], ["O", 0.6518, 0.1172, 0.4792], ["O", 0.6684, 0.5561, 0.7367], ["O", 0.1051, 0.9127, 0.6165], ["O", 0.18, 0.8618, 0.3516], ["O", 0.8377, 0.1143, 0.275], ["O", 0.6913, 0.472, 0.4503], ["O", 0.8883, 0.635, 0.5025], ["O", 0.2623, 0.9034, 0.9698], ["O", 0.5617, 0.7263, 0.1368], ["O", 0.5655, 0.4797, 0.9816], ["Mg", 0.5666, 0.3029, 0.0353], ["Mg", 0.0326, 0.3931, 0.1793], ["O", 0.17, 0.6617, 0.797], ["Mg", 0.4968, 0.1995, 0.7654], ["Mg", 0.0445, 0.9345, 0.4432], ["Mg", 0.5214, 0.8033, 0.5411], ["O", 0.2794, 0.0767, 0.2596], ["O", 0.4136, 0.5027, 0.7554], ["Mg", 0.2107, 0.1672, 0.4078], ["Mg", 0.2817, 0.0055, 0.6387], ["O", 0.0221, 0.5065, 0.0349], ["O", 0.4923, 0.9853, 0.9858], ["O", 0.3385, 0.8374, 0.5589], ["O", 0.6654, 0.7815, 0.4268], ["O", 0.049, 0.0121, 0.1352], ["O", 0.1994, 0.1697, 0.955], ["O", 0.6502, 0.1139, 0.7707], ["O", 0.4308, 0.2477, 0.9204], ["Hf", 0.0234, 0.1074, 0.9812], ["Mg", 0.4866, 0.1792, 0.4999], ["O", 0.9817, 0.2575, 0.0783], ["O", 0.4118, 0.3109, 0.1442], ["Mg", 0.6029, 0.621, 0.4024], ["O", 0.1031, 0.7323, 0.12], ["Hf", 0.7323, 0.0345, 0.6156], ["O", 0.4606, 0.2841, 0.3621], ["Mg", 0.4435, 0.1492, 0.2285], ["Hf", 0.8758, 0.8573, 0.8656], ["Mg", 0.9378, 0.3395, 0.6683], ["Hf", 0.8648, 0.505, 0.3808], ["O", 0.8896, 0.3436, 0.2776], ["O", 0.205, 0.601, 0.5561], ["O", 0.8911, 0.4756, 0.7808], ["O", 0.9766, 0.6939, 0.9146], ["Hf", 0.4132, 0.8227, 0.0151], ["Mg", 0.4036, 0.6798, 0.2212], ["O", 0.0362, 0.9435, 0.8928], ["Mg", 0.2016, 0.9346, 0.1666], ["Mg", 0.148, 0.2706, 0.7894], ["Mg", 0.7995, 0.1675, 0.8489]]}, "structure_after_r2scan": {"lattice_angstrom": [[11.359, -0.052, 0.203], [-0.052, 11.008, 0.033], [0.203, 0.033, 11.097]], "sites_fractional": [["Hf", 0.8057, 0.2477, 0.1338], ["O", 0.7682, 0.6114, 0.0103], ["O", 0.0055, 0.5653, 0.2661], ["O", 0.4096, 0.0458, 0.7545], ["O", 0.5072, 0.5229, 0.2771], ["O", 0.6817, 0.3801, 0.1832], ["Hf", 0.9306, 0.6499, 0.1041], ["Hf", 0.6392, 0.548, 0.133], ["O", 0.6201, 0.8869, 0.6608], ["Mg", 0.8232, 0.7982, 0.4588], ["O", 0.7012, 0.8796, 0.9159], ["O", 0.7791, 0.6099, 0.2399], ["Mg", 0.3349, 0.6614, 0.4626], ["Mg", 0.1823, 0.7589, 0.6373], ["Mg", 0.6649, 0.0709, 0.3084], ["O", 0.6234, 0.1607, 0.1469], ["O", 0.5051, 0.0039, 0.3186], ["Mg", 0.7085, 0.7872, 0.0644], ["Mg", 0.551, 0.9571, 0.8118], ["O", 0.5123, 0.3018, 0.6212], ["Mg", 0.4543, 0.5826, 0.9043], ["Hf", 0.3373, 0.4071, 0.2864], ["O", 0.825, 0.752, 0.7377], ["O", 0.3532, 0.8494, 0.1858], ["Hf", 0.5458, 0.4775, 0.6381], ["Mg", 0.199, 0.5832, 0.1196], ["O", 0.8774, 0.8244, 0.0661], ["O", 0.8649, 0.1888, 0.6096], ["O", 0.0507, 0.1133, 0.4652], ["O", 0.2738, 0.5864, 0.2977], ["O", 0.351, 0.6362, 0.0438], ["O", 0.9832, 0.207, 0.8181], ["Mg", 0.6565, 0.0229, 0.0378], ["O", 0.8387, 0.0789, 0.0209], ["Mg", 0.3424, 0.0634, 0.9159], ["Mg", 0.8341, 0.5983, 0.6637], ["O", 0.4865, 0.61, 0.5379], ["O", 0.7054, 0.9264, 0.1862], ["O", 0.8588, 0.0074, 0.7602], ["Mg", 0.1277, 0.7985, 0.9347], ["Hf", 0.2906, 0.3185, 0.0056], ["O", 0.1698, 0.1323, 0.6883], ["Mg", 0.9129, 0.2186, 0.4254], ["O", 0.1073, 0.4159, 0.6943], ["O", 0.4995, 0.7534, 0.8654], ["O", 0.4445, 0.7666, 0.3702], ["Mg", 0.7402, 0.474, 0.8883], ["Hf", 0.3437, 0.9297, 0.373], ["O", 0.209, 0.4247, 0.8901], ["O", 0.9407, 0.8389, 0.319], ["Hf", 0.8888, 0.9562, 0.1949], ["Mg", 0.5795, 0.845, 0.2814], ["Mg", 0.0895, 0.7208, 0.3017], ["Mg", 0.6554, 0.7467, 0.7779], ["O", 0.3364, 0.0768, 0.4896], ["Hf", 0.048, 0.534, 0.856], ["O", 0.7442, 0.3014, 0.9586], ["O", 0.2079, 0.4026, 0.1533], ["Mg", 0.2566, 0.5244, 0.7161], ["Mg", 0.1215, 0.4498, 0.5137], ["Hf", 0.0099, 0.0647, 0.6567], ["O", 0.2194, 0.3447, 0.4064], ["Mg", 0.6009, 0.3719, 0.3411], ["O", 0.9543, 0.3974, 0.4982], ["O", 0.8683, 0.9549, 0.5268], ["O", 0.649, 0.1163, 0.4813], ["O", 0.6703, 0.5545, 0.7356], ["O", 0.0938, 0.9067, 0.6149], ["O", 0.1748, 0.8629, 0.3541], ["O", 0.8334, 0.1149, 0.276], ["O", 0.6866, 0.4725, 0.4543], ["O", 0.8842, 0.6391, 0.4996], ["O", 0.2631, 0.9046, 0.969], ["O", 0.5625, 0.7251, 0.1369], ["O", 0.5711, 0.4799, 0.9826], ["Mg", 0.5673, 0.3007, 0.0334], ["Mg", 0.0327, 0.3918, 0.1787], ["O", 0.1718, 0.6642, 0.7971], ["Mg", 0.5022, 0.199, 0.763], ["Mg", 0.0365, 0.9349, 0.4431], ["Mg", 0.5179, 0.8057, 0.5439], ["O", 0.28, 0.0761, 0.2581], ["O", 0.4176, 0.5021, 0.7563], ["Mg", 0.21, 0.1653, 0.4092], ["Mg", 0.286, 0.0055, 0.6427], ["O", 0.0224, 0.5058, 0.0348], ["O", 0.492, 0.9866, 0.988], ["O", 0.3349, 0.8382, 0.5612], ["O", 0.6604, 0.7843, 0.4248], ["O", 0.0488, 0.0126, 0.1339], ["O", 0.2002, 0.1727, 0.9555], ["O", 0.6524, 0.1143, 0.7757], ["O", 0.4324, 0.2468, 0.9183], ["Hf", 0.0251, 0.1099, 0.9798], ["Mg", 0.4829, 0.1747, 0.498], ["O", 0.9786, 0.2593, 0.0767], ["O", 0.4106, 0.3107, 0.1398], ["Mg", 0.601, 0.6218, 0.4008], ["O", 0.1037, 0.7348, 0.1187], ["Hf", 0.7339, 0.038, 0.6159], ["O", 0.4579, 0.2809, 0.3598], ["Mg", 0.4444, 0.1481, 0.2258], ["Hf", 0.8769, 0.8573, 0.8656], ["Mg", 0.9414, 0.3406, 0.6717], ["Hf", 0.8618, 0.505, 0.3817], ["O", 0.8872, 0.3442, 0.2793], ["O", 0.2066, 0.599, 0.5582], ["O", 0.8943, 0.4791, 0.7814], ["O", 0.9786, 0.6956, 0.9137], ["Hf", 0.4095, 0.8226, 0.0145], ["Mg", 0.4063, 0.6762, 0.2208], ["O", 0.0365, 0.9475, 0.8855], ["Mg", 0.1994, 0.9349, 0.1665], ["Mg", 0.1513, 0.2705, 0.7879], ["Mg", 0.8029, 0.1663, 0.8484]]}, "run_times": ["r²SCAN and HSE06 on the channel's crystal in our DFT code (4 atoms): 11 s on 16 vCPUs (Intel Xeon).", "melt, quench and vibrations of the glass with PET-MAD, 6 runs (115 atoms): 2,476 to 5,601 s each on 4 vCPUs (AMD EPYC).", "r²SCAN relaxation of the glass in our DFT code, 6 runs (115 atoms): 113 to 581 s each on 16 vCPUs (AMD EPYC, Intel Xeon).", "levels of the glass in our DFT code, once with HSE06 and twice with dielectric-dependent PBE0, 6 runs (115 atoms): 352 to 670 s each on 16 vCPUs (AMD EPYC, Intel Xeon).", "melt and quench of the insulator on the channel with PET-MAD, 10 runs (299 atoms): 1,377 to 2,614 s each on 16 vCPUs (AMD EPYC).", "r²SCAN relaxation of the stack in our DFT code, 10 runs (389 atoms): 433 to 811 s each on 16 vCPUs (AMD EPYC, Intel Xeon)."]}